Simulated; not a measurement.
{"what": "Modifying a surface, as before an etch: added Br, on bare GaAs(110)", "coverage": "24 Br atoms in the cell, which is 17.7 per nm², or 4 for each (1×1) cell of the unreconstructed face", "series": "The coverage changes, through 2, 4, 6, 8, 12, 16, 18 and 24 in the cell.", "method": "Plane-wave PAW DFT in our DFT code, with a smooth cutoff centred on 570 eV, a Γ-centred 3×3 mesh, a dipole correction, and Gaussian smearing of 0.02 eV, extrapolated to zero. Slabs and gases were relaxed in r²SCAN+rVV10. RPBE, rev-vdW-DF2 and HSE06 are single points on the r²SCAN+rVV10 structures and lattice, and of those only rev-vdW-DF2 has dispersion. The cell keeps the untreated lattice, so a modified layer can be strained. Energies have no zero-point, thermal or spin–orbit terms, and none is a barrier. Each slab's energy had a search for lower electronic states, spin-polarised ones included (a lighter one in HSE06). Each gas is the lowest of a few shapes, in each functional's own lowest spin, which needn't be the measured ground state.", "starting_surface": "Ga₃₀As₃₀, over 135.3 Å². The slab was cut from the bulk crystal, with 5 atomic layers and a bare, relaxed back. The lowest 2 are held.", "search": "Basin hopping with short anneals, on the learned potentials PET-MAD-XS and PET-MAD-S (1.6), which have no spin, tried 24,160 structures, with the added atoms on the surface, in its bonds and beneath it. From the lowest, 200 more were tried on another learned potential. In at least one round the lowest there didn't count, as part of its layer had come off or stood too high. The lowest structures on like materials, at a neighbouring coverage (after a further search) and with other added elements were also tried here, first on a learned potential. The surface's own atoms could move, but none was added or lost. A structure didn't count if a molecule had come off, if two like added atoms had bonded, if one lay among the held atoms, or if it stood over 6 Å above the starting top. As that limit had refused lower structures here, a last search of 6,732 more, and then on the other potential, allowed 9 Å. DFT calculated 25 of them and relaxed 7, with PET-MAD-S choosing the optimiser's steps. The lowest in this cell needn't be the real surface's form, nor one that it can reach.", "known_errors": "This kind's check against measurements passed for structures, and missed for energies and levels. In r²SCAN+rVV10, 25 bond lengths of adatoms on metals, Si and Ge were off by a mean 1.3% (0.03 Å), and the commonest site was right in all 30 layers, though for I on Ni(100) the lowest structure was a rebuilt one, and not the measured overlayer. It overbound H, O, Cl and I on metals by a mean 12% of the bond to the free atom (0.41 eV in 14 cases, against a mark of 8%), and by 28% in the four with a halogen. On those 14, rev-vdW-DF2 erred by 12% and RPBE by 5%. They take the lowest calculated coverage, which can be below the measured one. In r²SCAN+rVV10, eight changes of a work function, ionisation energy or electron affinity were off by a mean 38% (0.51 eV, against a mark of 25%), and 11 of 12 measured signs were right. The largest error was 87% (2.6 eV), for O on diamond, where the search found a rebuilt layer that the real surface needn't have. No binding energy was checked on a semiconductor. Against nine measured enthalpies of reactions among main-group gases, the bare electronic energies were off by a mean 2% (0.16 eV) in r²SCAN+rVV10, 8% in RPBE, 5% in rev-vdW-DF2 and 2% in HSE06. Against four of tungsten's fluorides, which also lack spin–orbit coupling, r²SCAN+rVV10 overbound by a mean 7% (0.9 eV). Removal energies haven't been checked against measurements, and aren't etch rates. They can jump by several eV between coverages, with how well the hole heals. Of about 1,600 whose remaining atoms another calculation also reached, a fifth were over 10% lower with the rest in its lowest known form. RPBE's removal energies can be far below the others'. In one test each on Si, TiN and HfO₂, relaxing the slabs in RPBE at its own volume raised them by 1, 5 and 19% (up to 0.65 eV), which closed under a fifth of that difference. A second search, twice as hard and from another seed, ended over 0.05 eV a cell above or below the first in 3 of 78 plain overlayers, and in 33 of 76 rebuilt layers. Those 33 differed by a median 3% of the mean reaction energy (0.04 eV), and four by over 10%. On the same structures and one k-point, VASP differed from our DFT code by a mean 0.7% in both 173 reaction energies (0.01 eV) and 100 removal energies (0.03 eV). Lower structures can still have been missed. A rebuilt layer's shift of levels depends on the structure that its search ended in, which all the methods share. In 76 such layers a second search moved it by a mean 22% (0.24 eV) in r²SCAN+rVV10, and by up to 2 eV, with a change of sign. It moved 78 plain overlayers' shifts by a mean 4%, and seven of those by 0.05 to 0.5 eV.", "lowest_structure_in_r²SCAN+rVV10": "Back bonds broken in the cell: 19. Added atoms that lie beneath a neighbour: 9. Atoms other than H, N, O, S and halogens that lie over 1.2 Å from the starting places that they best match: 6 As (up to 6.8 Å; 2 lifted by over 1.5 Å, and at most 5.8) and 6 Ga (up to 7.4 Å; 6 lifted by over 1.5 Å, and at most 6.8). With so many moved, another matching of the atoms could give far fewer broken and new bonds. New bonds among the surface's own atoms: 6 As–As and 1 As–Ga.", "reaction_energies_eV (negative is downhill)": [{"reaction": "1/2 Br₂(g) → Br(surface)", "mean_from_the_starting_surface": {"r²SCAN+rVV10": -1.22, "RPBE": -0.82, "rev-vdW-DF2": -1.12, "HSE06": -0.99}, "methods_on_its_sign": "they agree", "mean_from_18_to_24_in_the_cell": {"r²SCAN+rVV10": -0.77, "RPBE": -0.5, "rev-vdW-DF2": -0.74, "HSE06": -0.58}}, {"reaction": "Br(g) → Br(surface)", "mean_from_the_starting_surface": {"r²SCAN+rVV10": -2.39, "RPBE": -1.94, "rev-vdW-DF2": -2.36, "HSE06": -2.13}, "methods_on_its_sign": "they agree"}, {"reaction": "HBr(g) → Br(surface) + 1/2 H₂(g)", "mean_from_the_starting_surface": {"r²SCAN+rVV10": -0.69, "RPBE": -0.35, "rev-vdW-DF2": -0.68, "HSE06": -0.44}, "methods_on_its_sign": "they agree"}], "taking_off_an_atom": {"about": "The energy to take one atom of the surface into the gas, alone or with ligands from within 5 Å. PET-MAD-S ranked up to 12 unlike atoms that have enough within that reach, mostly with only their own and the nearest others, and DFT relaxed what the easiest of those left behind. That had no further search, so each value is an upper bound on its reaction's energy in this cell. A lone atom was taken from a modified site. Bonds and moves are net changes, since a like atom can drop into the hole. Only these products were tried.", "from_this_surface": [{"leaves_as": "GaBr₃(g)", "its_unpaired_electrons_in_r²SCAN+rVV10": 0, "energy_eV": {"r²SCAN+rVV10": 1.1, "RPBE": -0.56, "rev-vdW-DF2": 0.9, "HSE06": 0.17}, "methods_on_the_sign": "they disagree, though the two with dispersion agree", "bonds_cut": {"Ga–Br": 1}, "its_ligands": "It had 3 of its 3 ligands already.", "atoms_tried": 4, "largest_move_of_the_rest_Å": 0.56}], "from_the_starting_surface": [{"leaves_as": "Ga(g)", "its_unpaired_electrons_in_r²SCAN+rVV10": 1, "energy_eV": {"r²SCAN+rVV10": 5.01, "RPBE": 3.89, "rev-vdW-DF2": 4.36, "HSE06": 4.7}, "methods_on_the_sign": "they agree", "bonds_cut": {"As–Ga": 3}, "net_bonds_gained_by_the_rest": {"As–As": 1}, "atoms_tried": 2, "largest_move_of_the_rest_Å": 1.27}], "gave_no_value": ["AsBr₃", "GaBr"]}, "the_modified_layer": {"about": "All in r²SCAN+rVV10, as means over each group. For the surface's own atoms, two numbers are the values before and after the modification. Bonds are judged by distance. A back bond joins two of the starting surface's atoms, other than H and terminal groups, and counts as broken once it's 25% longer or another atom has gone into it. ICOHP (more negative for a stronger covalent bond, and not a bond energy) and the bond order ICOBI come from our DFT code's own, still provisional projection, and compare only between bonds of the same elements. Bader's charges are left out where their basins are in doubt. Löwdin's depend on the projection, and show only trends.", "added_atoms": [{"atoms": "9 Br, bonded to 1 Ga", "height_over_those_Å": 1.17, "Bader_charge_e": -0.49, "Löwdin_charge_e": -0.16, "Br–Ga": {"length_Å": 2.305, "range_Å": [2.26, 2.36], "ICOHP_eV": -6.2, "ICOBI": 0.92}}, {"atoms": "4 Br, bonded to 1 Ga, with at least one of those over 0.6 Å above it", "height_over_those_Å": -1.3, "Bader_charge_e": -0.49, "Löwdin_charge_e": -0.19, "Br–Ga": {"length_Å": 2.293, "ICOHP_eV": -6.25, "ICOBI": 0.92}}, {"atoms": "4 Br, bonded to 1 As", "height_over_those_Å": 1.58, "Bader_charge_e": -0.34, "Löwdin_charge_e": -0.1, "Br–As": {"length_Å": 2.366, "ICOHP_eV": -4.58, "ICOBI": 0.88}}, {"atoms": "3 Br, bonded to 2 Ga, with at least one of those over 0.6 Å above it", "height_over_those_Å": -0.68, "Bader_charge_e": -0.49, "Löwdin_charge_e": -0.03, "Br–Ga": {"length_Å": 2.482, "range_Å": [2.44, 2.56], "ICOHP_eV": -4.16, "ICOBI": 0.61}}, {"atoms": "2 Br, bonded to 2 Ga", "height_over_those_Å": 1.44, "Bader_charge_e": -0.46, "Löwdin_charge_e": -0.02, "Br–Ga": {"length_Å": 2.489, "range_Å": [2.38, 2.6], "ICOHP_eV": -4.13, "ICOBI": 0.61}}, {"atoms": "2 Br, bonded to 1 As, with at least one of those over 0.6 Å above it", "height_over_those_Å": -1.15, "Bader_charge_e": -0.36, "Löwdin_charge_e": -0.12, "Br–As": {"length_Å": 2.373, "ICOHP_eV": -4.46, "ICOBI": 0.87}}], "lowest_and_highest_added_atom_over_the_starting_top_Å": [-0.66, 7.89], "mean_distance_to_the_nearest_like_added_atom_Å": {"Br": 3.63}, "the_surface's_atoms": [{"atoms": "2 As, bonded to 1 Br of the added atoms", "rise_Å": -0.21, "Bader_charge_e": [-0.69, 0.11], "change_of_Löwdin_charge_e": 0.36, "back_bonds_an_atom": {"before": 3.5, "kept": 1.5, "broken": 2.0, "new": {"As": 1.0}}, "kept_back_bonds": {"to": "Ga", "length_Å": [2.454, 2.465], "ICOHP_eV": [-4.91, -4.85], "ICOBI": [0.791, 0.761]}}, {"atoms": "2 lifted As, bonded to 2 Br of the added atoms", "rise_Å": 4.23, "Bader_charge_e": [-0.63, 0.63], "change_of_Löwdin_charge_e": 0.58, "back_bonds_an_atom": {"before": 3.0, "kept": 0.5, "broken": 2.5, "new": {"Ga": 0.5}}, "kept_back_bonds": {"to": "Ga", "length_Å": [2.417, 2.494], "ICOHP_eV": [-5.55, -4.81], "ICOBI": [0.986, 0.86]}}, {"atoms": "3 Ga, bonded to 1 Br of the added atoms", "rise_Å": 0.01, "Bader_charge_e": [0.73, 0.92], "change_of_Löwdin_charge_e": 0.1, "back_bonds_an_atom": {"before": 4.0, "kept": 3.0, "broken": 1.0}, "kept_back_bonds": {"to": "As", "length_Å": [2.46, 2.499], "ICOHP_eV": [-4.89, -4.63], "ICOBI": [0.786, 0.76]}}, {"atoms": "1 lifted Ga, bonded to 2 Br of the added atoms", "rise_Å": 2.27, "Bader_charge_e": [0.68, 0.9], "change_of_Löwdin_charge_e": -0.08, "back_bonds_an_atom": {"before": 3.0, "kept": 2.0, "broken": 1.0}, "kept_back_bonds": {"to": "As", "length_Å": [2.417, 2.518], "ICOHP_eV": [-5.55, -4.61], "ICOBI": [0.987, 0.781]}}, {"atoms": "2 lifted Ga, bonded to 3 Br of the added atoms", "rise_Å": 3.38, "Bader_charge_e": [0.68, 1.14], "change_of_Löwdin_charge_e": 0.07, "back_bonds_an_atom": {"before": 3.0, "kept": 0.5, "broken": 2.5, "new": {"As": 0.5}}, "kept_back_bonds": {"to": "As", "length_Å": [2.417, 2.426], "ICOHP_eV": [-5.55, -5.21], "ICOBI": [0.987, 0.825]}}, {"atoms": "3 lifted Ga, bonded to 4 Br of the added atoms", "rise_Å": 6.08, "Bader_charge_e": [0.68, 1.41], "change_of_Löwdin_charge_e": 0.22, "back_bonds_an_atom": {"before": 3.0, "kept": 0.0, "broken": 3.0}}], "broken_back_bonds_in_the_cell": 19}, "levels_eV": {"about": "The edges are the highest filled and lowest empty levels on the mesh, from the vacuum over the top face. The whole slab's are often states of its untreated back, so the upper half's take only levels with a third or more of their weight above about the starting slab's middle, and can jump by 1 eV or more as a level crosses that share. They are a thin slab's, which may be surface states, and aren't the bulk's ionisation energy or electron affinity.", "edges": {"r²SCAN+rVV10": {"before": {"whole_slab": [-5.17, -4.08], "upper_half": [-5.17, -4.08]}, "after": {"whole_slab": [-6.85, -5.71], "upper_half": [-6.85, -5.71]}}, "HSE06": {"before": {"whole_slab": [-5.33, -3.91], "upper_half": [-5.33, -3.91]}, "after": {"whole_slab": [-7.13, -5.6], "upper_half": [-7.13, -5.6]}}}, "rise_of_the_vacuum_level_over_the_held_atoms'_potential": {"r²SCAN+rVV10": 1.63, "RPBE": 1.61, "rev-vdW-DF2": 1.54, "HSE06": 1.75}}, "other_structures": {"others_that_r²SCAN+rVV10_relaxed_to_within_0.01_to_0.2_eV_a_cell": 0, "some_with_other_sites_or_bonds (which needn't be the next lowest)": [{"r²SCAN+rVV10_energy_above_this_one_eV_a_cell": 4.64, "added_atoms": "12 Br bonded to 2 Ga, with at least one of those over 0.6 Å above it; 6 Br bonded to 1 As; 6 Br bonded to 1 Ga. Broken bonds of the surface's own: 38. New ones: 20."}]}, "structure": {"about": "Relaxed in r²SCAN+rVV10, in Cartesian Å, and without its 36 deepest atoms.", "cell": [[11.98, 0.0, 0.0], [0.0, 11.295, 0.0], [0.0, 0.0, 28.0]], "added": ["Br 5.86 6.77 18.35", "Br 11.50 2.23 17.97", "Br 0.92 9.21 17.51", "Br 5.31 10.43 17.04", "Br 9.75 5.35 16.90", "Br 7.92 8.28 15.46", "Br 3.94 2.23 15.22", "Br 6.46 4.76 14.98", "Br 4.21 7.44 14.94", "Br 0.75 4.30 14.90", "Br 0.34 0.31 14.76", "Br 9.40 2.34 14.62", "Br 0.79 7.81 13.74", "Br 6.55 0.35 13.40", "Br 9.65 5.96 13.06", "Br 9.94 9.87 12.49", "Br 3.48 4.46 12.32", "Br 3.20 10.05 12.27", "Br 6.49 8.28 11.80", "Br 6.94 3.39 11.46", "Br 10.38 1.92 10.40", "Br 2.16 7.26 10.14", "Br 1.95 1.52 10.10", "Br 11.10 5.68 9.80"], "others": ["Ga 5.78 8.23 16.63", "As 2.06 10.85 16.24", "Ga 11.00 3.26 16.00", "Ga 8.44 5.87 14.99", "Ga 2.46 9.15 14.54", "As 2.82 2.35 13.14", "Ga 4.49 0.85 12.06", "Ga 7.80 10.24 11.79", "As 7.50 5.32 10.18", "As 5.17 6.16 9.88", "As 7.68 0.19 9.71", "As 5.24 0.57 9.65", "As 11.95 10.17 8.59", "Ga 2.05 3.07 8.34", "Ga 1.89 8.70 8.34", "As 4.14 9.98 8.33", "Ga 5.79 8.10 8.33", "As 4.14 4.42 8.32", "Ga 9.94 2.71 8.26", "As 7.86 9.57 8.23", "As 7.83 3.99 8.18", "Ga 5.76 2.60 8.14", "As 11.86 4.26 8.07", "Ga 10.16 8.74 7.94"]}, "second_code": {"method": "r²SCAN+rVV10 single points on the same structures, in our DFT code and in VASP (600 eV), in eV. Both use one k-point, so they compare the codes and aren't converged values.", "1/2 Br₂(g) → Br(surface)": {"our DFT code": -1.22, "VASP": -1.21}, "taking off GaBr₃(g)": {"our DFT code": 1.11, "VASP": 1.09}}, "run_times": ["r²SCAN+rVV10 relaxation of the starting surface in our DFT code, with other functionals' single points (60 atoms): 781 s on 16 vCPUs (AMD EPYC).", "r²SCAN+rVV10 relaxations of a gas in our DFT code, with other functionals' single points, 6 runs (1 to 4 atoms): 29 to 657 s each on 8 vCPUs (AMD EPYC, Intel Xeon).", "relaxations with the treatment undone, on the learned potential PET-MAD-S (1.6): 41 s on 16 vCPUs (AMD EPYC 9755).", "r²SCAN+rVV10 relaxations of the surfaces that products leave behind, in our DFT code, with other functionals' single points, 3 runs (59 to 80 atoms): 2,454 to 6,976 s each on 16 vCPUs (AMD EPYC, AMD EPYC 9755).", "HSE06 single points in our DFT code, from r²SCAN+rVV10's states (60 atoms): 89 s on one H200.", "basin hopping on the learned potentials PET-MAD-XS and PET-MAD-S (1.6), 5 runs (84 atoms): 414 to 2,604 s each on 16 vCPUs (AMD EPYC, Intel Xeon).", "relaxations with a learned potential, and not DFT, 5 runs (84 atoms): 1 to 28 s each on one shared H100.", "r²SCAN+rVV10 relaxations of a coverage's candidates in our DFT code, with other functionals' single points, 2 runs (84 atoms): 3,989 to 7,314 s each on 16 vCPUs (AMD EPYC, AMD EPYC 9755).", "HSE06 single points in our DFT code, from r²SCAN+rVV10's states (84 atoms): 120 s on one H100.", "single point with r²SCAN+rVV10 in our DFT code, 3 runs (60 to 84 atoms): 98 to 175 s each on 16 vCPUs (AMD EPYC, AMD EPYC 9755)."]}